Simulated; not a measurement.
{"fragment": "Al(N(CH3)2)3", "formula": "AlC6H18N3", "face": "CoAl(110)", "about": "Part of a network of reactions for the thermal atomic layer deposition of CoAl on itself. The slab was cut from the crystal at rev-vdW-DF2's lattice (a = 2.839 Å), and is 6.2 Å thick, with its lowest 50% of atoms held and Al and Co outermost. It's the face that NiAl and RhAl have lowest in rev-vdW-DF2, and its surface energy is 5% above that of CoAl's own lowest, (210), at the middle of the film's range of chemical potentials. In rev-vdW-DF2's tests of this slab with Cl, CO and an adatom, a finer k-mesh than the energies' moved an energy of adsorption by up to 0.02 eV (0.8%), a wider cell (where the site was the same) by 0.006 eV (0.3%), and more held layers by 0.04 eV (1.9%), where the percentages are of those energies' mean size. The clean slab has no moment in rev-vdW-DF2, but r²SCAN+rVV10 has a magnetic state that is 41 meV an atom lower, which isn't used.", "method": "Plane-wave PAW DFT. rev-vdW-DF2 made the structures and vibrations, from starts that learned potentials proposed, and r²SCAN+rVV10, optB88-vdW and RPBE are single points on those structures. optB88-vdW is close kin to rev-vdW-DF2, so their agreement shows little, and RPBE has no dispersion, so it binds large fragments too weakly. A star marks what is adsorbed. Each fragment is alone in its cell on a clean face, where a film that grows is crowded and rough. Energies are electronic, with no zero-point energy unless they say so. The slab is Al56Co56, with its lowest 56 atoms held, in a cell of 1.60 nm² by 25 Å, with a dipole correction. Its k-mesh is 2×2 shifted for structures and 2×2 shifted for energies, which are extrapolated from a Gaussian smearing of 0.2 eV. Each energy had a search for lower electronic states. rev-vdW-DF2's also tested for a magnet, and the other methods have spin only where it found one. Free molecules and solids were relaxed in rev-vdW-DF2 too, in cells and meshes of their own, and each method has one cutoff for them and the slab. Atoms count as bonded within 1.22 times the sum of their covalent radii plus 0.1 Å, and hollows of different stacking aren't told apart. Wavenumbers are with the slab held still, so by the reduced mass the stretch of a bond to one of its atoms is too low, by up to about half where that atom is much the lighter.", "search": "The learned potential PET-MAD relaxed 112 starts, which were made by bringing the free molecule down onto the face, and as that could put its centre on the slab, 72 more that were docked. It then tried 96 changes to the lowest. Another learned potential relaxed 144 more starts. DFT relaxed 4 of the proposed structures.", "known_errors": ["Against 9 binding energies of H, O and small molecules on Ru, Rh and Ir, derived from measurements, the mean absolute error was 0.33 eV (29% of the mean size) in rev-vdW-DF2, 0.49 (43%) in r²SCAN+rVV10, 0.33 (29%) in optB88-vdW and 0.29 (25%) in RPBE. In rev-vdW-DF2, all of them were too strong. RPBE's error is mostly that of NH₃ and two alkanes, which it binds too weakly or not at all. In rev-vdW-DF2, 7 differences between them of over 0.2 eV (0.61 on average) were 25% off, and 100% had the right sign. So rev-vdW-DF2 missed our pass mark (0.2 eV and 25%, with differences under 50% off and 85% right in sign). Trends between faces are barely tested. No measured case had a halogen, a precursor or a large ligand, or was on Mo or a compound.", "In all 26 whole reactions that were checked against tabulated enthalpies (of metal halides, carbonyls and RuO₄), all four methods put the way from the gaseous precursor to the film too far uphill, by a mean 1.6 to 1.9 eV a molecule (47% to 57% of the mean size). Their spread doesn't show this error, and how it's shared among the steps is unknown.", "A random 75 early fragments were searched again, about three times as hard and from another seed. In rev-vdW-DF2 that found a state over 0.1 eV lower (3% of a mean formation energy) in 6 of them, by at most 0.8 eV. The larger ones among them had had about 50 to 65 starts on PET-MAD, where later ones have 112."], "adsorption_energy_eV": {"reaction": "Al(N(CH3)2)3(g) → Al(N(CH3)2)3*", "rev-vdW-DF2": -2.55, "r²SCAN+rVV10": -2.65, "optB88-vdW": -2.67, "RPBE": -0.68, "range": "1.99 eV, 93% of their mean size (0.12 eV without RPBE)", "signs": "agree"}, "formation_energy_eV": {"reaction": "Al(solid) + 6 CH4(g) + 3 NH3(g) → Al(N(CH3)2)3* + 7.5 H2(g)", "rev-vdW-DF2": 2.42, "r²SCAN+rVV10": 3.07, "optB88-vdW": 1.96, "RPBE": 5.78, "range": "3.82 eV, 115% of their mean size (1.11 eV without RPBE)", "signs": "agree"}, "desorption": {"about": "Whole, by detailed balance with an ideal gas, assuming that every collision sticks with no barrier, on 15 sites a nm². It may react sooner. The adsorbate's atoms vibrate harmonically on a rigid slab, with imaginary modes and those under 50 cm⁻¹ raised to that, which understates the entropy of what is loosely bound.", "°C": [200, 300, 400], "rev-vdW-DF2_zero_point_change_on_adsorbing_eV": 0.0, "free_energy_of_adsorption_at_10_Pa_eV": {"rev-vdW-DF2": [-1.07, -0.77, -0.47], "r²SCAN+rVV10": [-1.18, -0.87, -0.57], "optB88-vdW": [-1.19, -0.89, -0.59]}, "log10_rate_constant_per_s": {"rev-vdW-DF2": [-7.6, -3.0, 0.2], "r²SCAN+rVV10": [-8.7, -3.9, -0.6], "optB88-vdW": [-8.9, -4.0, -0.7], "range": [1.3, 1.0, 0.9]}, "unbound_at_this_structure_or_too_weakly_bound_for_a_rate_in": ["RPBE"]}, "in_rev-vdW-DF2": {"bonded": "Al to 2 Al and 1 Co; N to 1 Al (×2)", "bonds_to_the_slab_Å": {"Al1–Co(s)": [2.38], "Al1–Al(s)": [2.88, 2.88], "N6–Al(s)": [2.06], "N24–Al(s)": [2.06]}, "own_bonds_Å": {"Al1–N6": 2.0, "C2–N6": 1.48, "N6–C7": 1.48, "Al1–N15": 1.83, "C11–N15": 1.44, "N15–C16": 1.45, "Al1–N24": 2.0, "C20–N24": 1.48, "N24–C25": 1.48}, "bader_charge_e": -0.27, "bader_charges_e": {"Al1": 2.27, "C2": 0.29, "N6": -1.47, "C7": 0.3, "C11": 0.36, "N15": -1.37, "C16": 0.35, "C20": 0.29, "N24": -1.47, "C25": 0.3}, "work_function_eV": {"clean": 5.01, "with_it": 4.33}, "d_band_centre_of_the_bonded_atoms_when_clean_eV": -0.72, "largest_move_of_a_slab_atom_Å": 0.38, "wavenumbers_cm-1": "50 63 66 69 86 130 142 153 176 186 194 194 199 227 231 233 255 259 266 268 282 343 348 360 380 411 445 485 497 584 875 880 958 1017 1020 1044 1070 1072 1075 1086 1091 1110 1131 1134 1155 1197 1199 1231 1341 1357 1379 1383 1403 1404 1408 1410 1414 1417 1426 1432 1434 1441 1446 1450 1457 1465 2718 2822 2831 2835 2851 2883 2887 2897 2897 2935 2938 2948 2956 2957 2981 2989 2989 2998", "poses_and_their_eV_above_it_on_the_structures_mesh": [["Al to 2 Al and 1 Co; N to 1 Al (×2)", 0.0], ["Al to 2 Al and 1 Co; N to 1 Al (×2)", 0.18], ["Al to 2 Al and 2 Co; N to 1 Al; N to 1 Co", 0.31], ["Al to 1 Al and 2 Co; N to 1 Co (×2)", 0.36]], "structure_Å": "Al1 0.00 0.00 2.13; C2 1.41 -2.33 3.08; H3 2.25 -1.76 2.66; H4 1.36 -2.11 4.16; H5 1.62 -3.41 2.95; N6 0.14 -1.97 2.41; C7 -0.94 -2.74 3.07; H8 -1.90 -2.58 2.56; H9 -0.72 -3.82 3.04; H10 -1.05 -2.44 4.13; C11 2.29 1.60 3.09; H12 2.46 1.73 1.99; H13 2.21 2.63 3.51; H14 3.22 1.15 3.50; N15 1.12 0.80 3.33; C16 0.87 0.64 4.75; H17 0.71 1.61 5.26; H18 -0.03 0.02 4.92; H19 1.72 0.15 5.27; C20 -1.74 2.10 3.08; H21 -1.55 1.98 4.16; H22 -0.92 2.71 2.66; H23 -2.69 2.66 2.94; N24 -1.82 0.78 2.41; C25 -2.90 0.02 3.07; H26 -2.66 -0.18 4.13; H27 -3.85 0.58 3.03; H28 -3.06 -0.94 2.55; Al(s) -2.07 0.96 0.38; Al(s) 0.21 -2.28 0.38; Co(s) 0.22 0.15 -0.23"}, "run_times": ["a search for a fragment's poses with the learned potential PET-MAD (140 atoms): 3,580 s on 16 vCPUs (AMD EPYC).", "relaxations with a learned potential, and not DFT (140 atoms): 27 s on one shared H100.", "rev-vdW-DF2 relaxation of a slab, 5 runs (112 to 140 atoms): 90 to 547 s each on 16 vCPUs (AMD EPYC).", "rev-vdW-DF2 single point on a slab, with a search for lower electronic states, 3 runs (112 to 140 atoms): 39 to 1,813 s each on 16 vCPUs (AMD EPYC).", "r²SCAN+rVV10 single point on a slab, with a search for lower electronic states, 2 runs (112 to 140 atoms): 229 to 252 s each on 16 vCPUs (AMD EPYC, Intel Xeon).", "optB88-vdW single point on a slab, with a search for lower electronic states, 2 runs (112 to 140 atoms): 58 to 59 s each on 16 vCPUs (AMD EPYC).", "RPBE single point on a slab, with a search for lower electronic states, 2 runs (112 to 140 atoms): 37 to 44 s each on 16 vCPUs (AMD EPYC).", "rev-vdW-DF2 force constants of an adsorbate by finite differences in the DFT code, 5 runs (140 atoms): 1,053 to 1,403 s each on 16 vCPUs (AMD EPYC)."]}